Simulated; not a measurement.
{"formula": "Na3In3IrO8", "space_group": "R-3m", "property": "band gap", "method": {"name": "HSE06, without phonons or spin–orbit coupling", "program": "The DFT code (and the DFT code for the ground state's spin–orbit coupling)", "known_error": "In our one test on a magnet of a 4d or 5d metal HSE06's gap was about 2 eV wider than the measured one, and in 44 magnetic insulators of 3d metals it missed by 0.7 eV on average."}, "notes": ["The least direct gap is taken within one spin.", "HSE06 with spin–orbit coupling isn't set up here for magnets.", "Spin–orbit coupling, which is left out, may change this gap.", "An atomic sphere holds only a third to three quarters of a 4d or 5d ion's spin.", "Coordinates of k are in the reciprocal axes of the conventional cell.", "The remaining notes are on the crystal's structure and ground state.", "The magnetic orders were compared without spin–orbit coupling, which is strong on Ir, and can change which is lowest.", "r²SCAN can choose the wrong magnetic order, or give one to a crystal that really has none."], "caution": "Some of these results are doubtful; see the notes after them.", "structure": {"cell": {"a": 6.441, "c": 16.219}, "sites": [["Na", "9d", 0.5, 0, 0.5], ["In", "9e", 0.5, 0, 0], ["Ir", "3a", 0, 0, 0], ["O", "6c", 0, 0, 0.2622], ["O", "18h", 0.1548, 0.8452, 0.0661]], "relaxed_in": "r²SCAN", "starting_structure": "a calculated one from the Alexandria database"}, "values": {"band_gap_eV": 1.41, "gap_type": "indirect", "valence_top_at": "zone-boundary point k = (0, 0.5, 1)", "conduction_bottom_at": "Γ", "least_direct_gap_eV": 1.49, "least_direct_gap_at": "Γ", "band_gap_with_spin_orbit_eV": null, "sizes_of_the_largest_moments_within_atomic_spheres_μB": {"Ir": 0.55}}, "ground_state": {"method": "r²SCAN", "program": "The DFT code, and the DFT code for spin–orbit coupling, in r²SCAN's locally collinear form", "energy_above_hull_meV_per_atom": 36, "band_gap_eV": 0.19, "band_gap_with_spin_orbit_eV": 0.5, "magnetic_order": "ferromagnetic", "kind_of_order_is_decided_in_this_method": false}, "notes_on_the_results": {"notes": ["Both edges belong to the minority spin.", "HSE06 can hold up moments and open a false gap in a compound of a 4d or 5d metal that is really a metal, as many ruthenates and molybdates are.", "The remaining notes are on the crystal's structure and ground state.", "The magnetic order is undecided, since the lowest states are too close to rank with confidence.", "Spin–orbit coupling takes the ground state's largest spin moment from 0.52 to 0.03 μB.", "The two runs' gaps are 0.52 eV with the coupling and 0.21 eV without it, and the gap that is given adds that change to the ground state's own.", "With spin–orbit coupling, Ir's spin density can point many ways within each atom, and r²SCAN has no unique form for that. The run with it takes the locally collinear form, which follows the spin's direction at each point. The gap and Ir's spin can depend strongly on that choice, and on the code. The projected form, which is the DFT code's default and takes only the spin along one axis, tends to give narrower gaps, and the multicollinear form wider ones. None is known to be the most accurate."]}, "run_times": {"this_property": ["HSE06 single point with band energies, 2 runs (15 atoms, 50 k-points, spin-polarised): 43 s (bands at 3 k-points) and 49 s (bands at 2 k-points) on 16 vCPUs (Intel Xeon)."]}}